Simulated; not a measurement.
{"formula": "SrLa2In2", "space_group": "P4/mbm", "property": "plasma frequency and Fermi velocity", "method": {"name": "r²SCAN", "program": "The DFT code and BoltzTraP2 26.3.1", "known_error": "In our tests on 28 metals, its plasma frequencies missed the measured ones by 13% in the median and were mostly too high, most of all in the magnets Fe and FeSn, at 1.7 and 2.6 times the measured."}, "notes": ["BoltzTraP2 interpolated the bands from 168 irreducible k-points. The sums over the Fermi surface are at 300 K, without spin–orbit coupling. The plasma frequency is Drude's, unscreened. All electrons are taken to have one mean free path λ, which isn't calculated. Correlations that make electrons heavier are left out.", "These are the figures of the magnetic order that is given, and can change much with that order.", "The remaining notes are on the crystal's structure and ground state.", "r²SCAN can give a metal moments that are too large, or that the real one lacks, and can choose the wrong order."], "structure": {"cell": {"a": 8.901, "c": 4.458}, "sites": [["Sr", "2a", 0, 0, 0], ["La", "4h", 0.1726, 0.6726, 0.5], ["In", "4g", 0.3792, 0.8792, 0]], "relaxed_in": "r²SCAN", "starting_structure": "a calculated one from the Alexandria database"}, "values": {"plasma_frequency_eV": 2.06, "rms_fermi_velocity_1e5_m_per_s": 2.95, "resistivity_times_mean_free_path_1e-16_ohm_m2": 36.0, "lowest_plasma_frequency_eV": 1.4, "highest_plasma_frequency_eV": 2.97, "resistivity_times_mean_free_path_along_best_axis_1e-16_ohm_m2": 18.2, "resistivity_times_mean_free_path_along_worst_axis_1e-16_ohm_m2": 71.0, "spin_polarisation_of_current_percent": 13}, "ground_state": {"method": "r²SCAN", "program": "dft", "energy_above_hull_meV_per_atom": 58, "magnetic_order": "ferromagnetic", "kind_of_order_is_decided_in_this_method": false}, "notes_on_the_results": {"notes": ["The plasma frequency is 1.40 eV in the ab plane and 2.97 along c, with a root mean square of 2.06.", "The resistivity times λ is 71.0 × 10⁻¹⁶ Ω m² in the ab plane and 18.2 along c, with a harmonic mean of 36.0.", "The mean plasma frequency is 1.55 eV for the majority spin and 1.36 eV for the minority spin, which add in squares. In these sums the two spins have 0.32 and 0.34 states per eV and atom, with root-mean-square velocities of 3.19 and 2.70 × 10⁵ m/s. With one relaxation time, the current's spin polarisation is 13%, in favour of the majority spin."]}, "run_times": {"this_property": ["r²SCAN single point with band energies, 5 runs (10 atoms, 252 k-points, spin-polarised): from 29 s (bands at 74 k-points) to 67 s (bands at 320 k-points) on 16 vCPUs (AMD EPYC), summing to 3.5 min.", "BoltzTraP2, band interpolation and Boltzmann transport, 3 runs (10 atoms): from 3 s (16 bands, 36 irreducible k-points) to 4 s (17 bands, 168 irreducible k-points) on 4 vCPUs (AMD EPYC), summing to 10 s.", "Together these used 56 vCPU-minutes."]}}